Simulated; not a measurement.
{"formula": "RbAgZrTe2S", "space_group": "P2_1/m", "property": "electric field gradients and quadrupole couplings", "method": {"name": "r²SCAN+rVV10", "program": "dft", "known_error": "In our tests on 74 crystals, 83 quadrupole couplings of various elements lay typically 10% from the measured ones, and within 25% four times in five, though small ones can be far off."}, "notes": ["The gradients are for atoms at rest. Vzz is the tensor's principal value of largest size. A coupling is the size of eQVzz/h, for the isotope's tabulated quadrupole moment Q (Stone, IAEA, INDC(NDS)-0833, 2021). A site's number counts its element's sites in the structure's order.", "Spin–orbit coupling is left out, which can move the gradients at and beside Te. In our tests it moved some heavy elements' by next to nothing, and Bi's in Bi₂Se₃ by over half.", "The remaining notes are on the crystal's structure and ground state.", "r²SCAN+rVV10 puts Cu's and Ag's filled d levels too high, so such a compound's gap is typically 0.6 to 1.1 eV too narrow, and can close."], "caution": "Some of these results are doubtful; see the notes after them.", "values": {"sites": {"Rb": {"Vzz_1e21_V_per_m2": 2.51, "asymmetry": 0.42, "Vzz_axis": "along b", "isotope": "87Rb", "quadrupole_coupling_size_MHz": 8.11, "highest_NQR_line_MHz": 4.17}, "Ag": {"Vzz_1e21_V_per_m2": -1.03, "asymmetry": 0.93}, "Zr": {"Vzz_1e21_V_per_m2": -3.8, "asymmetry": 0.93, "isotope": "91Zr", "quadrupole_coupling_size_MHz": 16.2, "highest_NQR_line_MHz": 4.32}, "Te1": {"Vzz_1e21_V_per_m2": 13.7, "asymmetry": 0.99}, "Te2": {"Vzz_1e21_V_per_m2": 19.4, "asymmetry": 0.27}, "S": {"Vzz_1e21_V_per_m2": -1.96, "asymmetry": 0.1, "isotope": "33S", "quadrupole_coupling_size_MHz": 3.29, "highest_NQR_line_MHz": 1.65}}}, "structure": {"cell": {"a": 8.819, "b": 4.076, "c": 10.367, "beta": 111.98}, "sites": [["Rb", "2e", 0.2304, 0.25, 0.2325], ["Ag", "2e", 0.426, 0.25, 0.8959], ["Zr", "2e", 0.8291, 0.25, 0.3552], ["Te", "2e", 0.4013, 0.25, 0.6234], ["Te", "2e", 0.774, 0.25, 0.0634], ["S", "2e", 0.977, 0.25, 0.6244]], "relaxed_in": "r²SCAN+rVV10", "starting_structure": "a calculated one from the Open Quantum Materials Database"}, "ground_state": {"method": "r²SCAN+rVV10", "program": "dft", "energy_above_hull_meV_per_atom": 0, "magnetic_order": "none"}, "notes_on_the_results": {"notes": ["Where the asymmetry is near 1, Vzz's sign and axis say little."]}, "run_times": {"this_property": ["r²SCAN+rVV10 single point with electric field gradients (12 atoms, 120 k-points): 18 s on 16 vCPUs (Intel Xeon)."]}}